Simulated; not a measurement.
{"formula": "Ta2RuPdSn2", "space_group": "I-42d", "property": "Bader charges", "method": {"name": "r²SCAN, with Bader's analysis of the density", "program": "our DFT code", "known_error": "In our tests on over 100 crystals, our DFT code's and VASP's mean charges of an element differed by 0.01 e in the median, and by about 0.3 e at most, in perchlorates, where our DFT code's match a calculation with all the electrons."}, "notes": ["A Bader charge is not an oxidation state: in a salt it's usually smaller, and in an alloy it also counts how the atoms share the space.", "Our own script averages the atoms' charges, and gives any maximum of the density on a bond between two like atoms of a non-metal or metalloid to those atoms.", "The values leave out spin–orbit coupling.", "The remaining notes are on the crystal's structure and ground state.", "In an intermetallic compound, boride, carbide or silicide of a transition metal, the gap in r²SCAN can be too wide as well as too narrow."], "structure": {"cell": {"a": 6.193, "c": 12.35}, "sites": [["Ta", "8d", 0.239, 0.25, 0.125], ["Ru", "4a", 0, 0, 0], ["Pd", "4b", 0, 0, 0.5], ["Sn", "8d", 0.7486, 0.25, 0.125]], "relaxed_in": "r²SCAN", "starting_structure": "a calculated one from the Open Quantum Materials Database"}, "values": {"mean_charges_e": {"Ta": 1.31, "Ru": -1.4, "Pd": -1.43, "Sn": 0.1}, "mean_basin_volumes_Å3": {"Ta": 16.5, "Ru": 21.4, "Pd": 21.5, "Sn": 21.3}}, "ground_state": {"method": "r²SCAN", "program": "our DFT code", "energy_above_hull_meV_per_atom": 50, "magnetic_order": "none"}, "run_times": {"this_property": ["Our DFT code, r²SCAN single point with Bader charges (12 atoms, 144 k-points): 52 s on 4 vCPUs (AMD EPYC)."]}}